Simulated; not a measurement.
{"formula": "Sr3Al2N4", "space_group": "C2/c", "property": "large polarons", "method": {"name": "r²SCAN, by Fröhlich's model and Feynman's solution of it, from the band masses, the Born charges and the vibrations at Γ", "program": "dft", "known_error": "In our tests on six simple semiconductors and halides, the electrons' coupling lay within 20% of the value that follows from measurements in five (listed by Devreese, arXiv:cond-mat/0004497) and was half of it in CuCl (whose measured phonon we took from memory), and holes, edges of d or f bands and compounds of Pb, Bi or Po weren't tested."}, "notes": ["Masses are in electron masses, at the polar phonons' energy from each band edge, and α is the Fröhlich coupling. The model leaves out short-range forces, which can trap a carrier whatever its α.", "Here k is in the reciprocal vectors of the cell that is given.", "The remaining notes are on the crystal's structure and ground state.", "The gap in r²SCAN is typically 20 to 30% too narrow, by our tests."], "values": {"electron_frohlich_coupling": 2.26, "electron_polaron_binding_meV": 131, "electron_polaron_mass_m_e": 1.8, "hole_frohlich_coupling": 2.67, "hole_polaron_binding_meV": 156, "hole_polaron_mass_m_e": 2.9, "mean_longitudinal_polar_phonon_meV": 56}, "structure": {"cell": {"a": 11.154, "b": 8.613, "c": 5.718, "beta": 93.56}, "sites": [["Sr", "4e", 0, 0.1022, 0.25], ["Sr", "8f", 0.1207, 0.3614, 0.5597], ["Al", "8f", 0.2082, 0.1183, 0.9239], ["N", "8f", 0.1281, 0.3102, 0.0178], ["N", "8f", 0.1726, 0.0631, 0.6033]], "relaxed_in": "r²SCAN", "starting_structure": "a calculated one from the Alexandria database"}, "ground_state": {"method": "r²SCAN", "program": "dft", "energy_above_hull_meV_per_atom": 49, "magnetic_order": "none"}, "notes_on_the_results": {"notes": ["ε∞ is 5.19 and ε₀ is 17.3, and 1/ε∞ − 1/ε₀, as a mean over directions, is 0.135. The longitudinal polar modes that screen most lie between 29 and 91 meV. One mean stands for them only roughly.", "Electrons, at a point near k = (0, 0.17, 0): the conductivity mass is 1.2, and α uses ⟨√m⟩² = 1.1. Summed over the polar modes, α is 2.26, and with a mean phonon of 56 meV the length √(ħ/2mω) is 7.9 Å. The polaron is bound by 131 meV, and its mass is 1.8.", "Holes, at a point near k = (0.38, 0, −0.04): the conductivity mass is 1.5, and α uses ⟨√m⟩² = 1.5. Summed over the polar modes, α is 2.67, and with a mean phonon of 56 meV the length √(ħ/2mω) is 6.6 Å. The polaron is bound by 156 meV, and its mass is 2.9. With the band's anisotropy, the coupling adds to the polaron's mass, to first order, as α = 3.29 would in a round band. By direction and band, the masses run from about 0.79 to 8.0 or more, so one mass stands for them only roughly. Another valley at the zone-boundary point k = (0.5, 0.5, −0.5), 0.13 eV further from the gap, is left out.", "Each band within 0.12 eV of an edge is calculated out to 0.4 Å⁻¹ from it, and interpolated smoothly between the calculated directions. The conductivity mass is from the carriers' mean squared speed in those bands, by Boltzmann's weights. Their kT is set to two fifths of the phonons' energy, so that a parabolic band's current would be carried at that energy.", "For the coupling and the range of masses, a band is taken as a parabola in each direction, which understates α and the polaron's mass where it flattens further out. Where it doesn't reach the phonons' energy, the parabola is fitted where it comes nearest to that, and is rough. In the coupling, a split-off band counts by its Boltzmann factor at 300 K, or is left out if it's over 0.04 eV away and flat in some direction. A polaron's mass is the conductivity mass times the factor that Feynman's whole solution gives for the ellipsoid that best fits its band.", "The remaining notes are on the crystal's structure and ground state.", "The crystal lies 49 meV per atom above another structure of this formula, one from the Materials Project in space group Pnna."]}, "run_times": {"this_property": ["r²SCAN DFPT Γ-point phonons, permittivity and Born charges with their ground state (18 atoms, 60 k-points, further k-points of its own for the field's response): 92 s on 16 vCPUs (Intel Xeon).", "r²SCAN single point with band energies, 2 runs (18 atoms, 32 k-points): 15 s (bands at 196 k-points) and 21 s (bands at 197 k-points) on 16 vCPUs (Intel Xeon).", "r²SCAN single point with band energies, 4 runs (18 atoms, 32 k-points): from 15 s (bands at 1 k-point) to 25 s (bands at 22 k-points) on 4 vCPUs (Intel Xeon), summing to 89 s.", "r²SCAN single point with band energies (18 atoms, 32 k-points, bands at 197 k-points): 50 s on 4 vCPUs (Intel Xeon).", "Together these used 43 vCPU-minutes."]}}